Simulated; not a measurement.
{"formula": "MgPd3Al9", "space_group": "C2/m", "property": "Bader charges", "method": {"name": "r²SCAN, with Bader's analysis of the density", "program": "our DFT code", "known_error": "In our tests on over 100 crystals, our DFT code's and VASP's mean charges of an element differed by 0.01 e in the median, and by about 0.3 e at most, in perchlorates, where our DFT code's match a calculation with all the electrons."}, "notes": ["Sites are numbered by element in the order of the structure's list, and are given only where an element's atoms differ by 0.05 e or more.", "A Bader charge is not an oxidation state: in a salt it's usually smaller, and in an alloy it also counts how the atoms share the space.", "Our own script averages the atoms' charges, and gives any maximum of the density on a bond between two like atoms of a non-metal or metalloid to those atoms.", "Electrons between the atoms, as in an electride, count as an atom's unless the density has a maximum there."], "values": {"mean_charges_e": {"Mg": 1.62, "Pd": -2.71, "Al": 0.72}, "charges_of_unlike_sites_e": {"Pd1": -3.12, "Pd2": -2.51, "Al1": 0.17, "Al2": 0.89, "Al3": 0.69}, "mean_basin_volumes_Å3": {"Mg": 6.9, "Pd": 27.4, "Al": 13.3}}, "structure": {"cell": {"a": 5.283, "b": 12.541, "c": 6.798, "beta": 112.04}, "sites": [["Mg", "2a", 0, 0, 0], ["Pd", "2d", 0, 0.5, 0.5], ["Pd", "4e", 0.25, 0.25, 0], ["Al", "2c", 0, 0, 0.5], ["Al", "8j", 0.1044, 0.3898, 0.2146], ["Al", "8j", 0.1709, 0.1764, 0.3434]], "relaxed_in": "r²SCAN", "starting_structure": "a calculated one from the Alexandria database"}, "ground_state": {"method": "r²SCAN", "program": "our DFT code", "energy_above_hull_meV_per_atom": 67, "magnetic_order": "none"}, "run_times": {"this_property": ["Our DFT code, r²SCAN single point with Bader charges (13 atoms, 450 k-points): 19 s on 16 vCPUs (AMD EPYC)."]}}